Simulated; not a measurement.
{"material": "amorphous SiO₂ on Si", "family": "amorphous oxides melted in DFT on cubic channels", "design": {"channel": "Si", "host": "Si", "guest": null, "share": 0.3, "nitrogen": 0}, "what": "one periodic stack of amorphous SiO₂ and Si(001), with two interfaces", "formula": "O102Si131", "method": "A stack is periodic, with two abrupt interfaces on Si(001), and has no native oxide, interlayer, hydrogen or fixed charge. The insulator has just enough extra anions to take the electrons of the faces' cut bonds. The insulator was first melted and quenched between the faces by the learned potential PET-MAD. It was melted again by Langevin dynamics in r²SCAN (420 eV, Γ point, steps of 3 fs, every mass set to 25 u), for 3.6 ps at 4500 K, and cooled over 8.1 ps. The channel was held as the potential had left it, and its outer three planes were freed below 1100 K. Then r²SCAN relaxed it for up to about eight steps at one k-point, with the channel's inner planes held, and lined up the two sides by the potentials at their atoms. The insulator's edges are medians over 6 cells of the glass alone, which PET-MAD quenched and r²SCAN relaxed. They are from PBE0 with 1/ε∞ of exact exchange, in one snapshot of PET-MAD's zero-point and 300 K vibrations. The channel's edges are HSE06's at r²SCAN's lattice, with the valence edge raised as spin–orbit coupling raises r²SCAN's. The code is our DFT code, but for the channel's lattice and spin–orbit shift and the glass's ε∞, which are VASP's.", "check_against_measurements": {"summary": "This method failed its check, on eight pairs whose measured values were already known, all by internal photoemission in one group. The insulator's conduction edge over the channel's valence edge was 0.46 eV off about its mean miss (root mean square), where 0.35 was asked. The same stacks gave about 0.6 without the DFT melt, and one value for every pair would give 0.22. The edge lay 0.4 eV too low on silicon, on average, with ZrO₂'s 0.9 eV too low, and 0.4 eV too high on Ge and GaAs. Barriers for holes weren't scored. The channel's gap, which the barrier for electrons subtracts, is unchecked, as are the density, the permittivity and the bonds.", "properties": {}}, "caveats": ["The channel's faces keep much of the shape that the potential gave them. In trials, about three quarters of silicon's bonds to the insulator outlasted the DFT melt, and a third of Ge's and GaAs's. A silica-rich glass may melt only in part, as half or more of a silica layer's bonds outlasted it too.", "A stack has a gap if r²SCAN gives it over 0.3 eV at its one k-point. The others are averaged in, and the mean is unsound if they are the majority.", "By our own rule, a cell is partly crystallised if its cations' strongest Bragg peak is over half a perfect crystal's. Glassy ones have 0.15 to 0.4 of it, and some lie between.", "The hybrid's gaps of these glasses can miss those of real films by about 2 eV either way. Silica's is 9.9 eV against a measured 8.9 (Afanas'ev and Stesmans, 2000)."], "against_photoemission": "In this design's mean, the insulator's conduction edge over the channel's valence edge is 0.21 eV above the median of 3 series of measurements (whose values span 0.2 eV), and the barrier for holes is 0.72 eV above the median of 5 series of measurements (whose values span 0.5 eV). Without the DFT melt, the insulator's conduction edge over the channel's valence edge is within 0.1 eV of the median of 3 series of measurements (whose values span 0.2 eV), and the barrier for holes is 0.92 eV above the median of 5 series of measurements (whose values span 0.5 eV).", "this_stack": {"electron_barrier_ev": 3.782, "hole_barrier_ev": 4.931, "r2scan_gap_at_one_k_point_ev": 0.881}, "mean_of_all_stacks": {"electron_barrier_ev": 3.492, "hole_barrier_ev": 5.221, "percent_with_a_gap": 75.0}, "partly_crystallised": false, "strongest_bragg_peak_of_the_cations": 0.203, "mean_atom_of_the_channel_faces": {"bonds_to_insulator_anions": 2.062, "bonds_to_insulator_cations": 0.0, "bonds_along_the_face": 0.0, "share_with_under_four_bonds": 0.0}, "largest_force_left_ev_angstrom": 0.085, "without_the_dft_melt": {"electron_barrier_ev": 3.186, "hole_barrier_ev": 5.527}, "share_of_face_bonds_that_outlasted_the_dft_melt": 0.94, "share_of_insulator_bonds_that_outlasted_it": 0.74, "oxygen_oxygen_bonds": 0, "structure_from_learned_potential": {"lattice_angstrom": [[10.88, 0.0, 0.0], [0.0, 10.88, 0.0], [0.0, 0.0, 32.228]], "sites_fractional": [["Si", 0.9861, 0.9788, 0.4142], ["Si", 0.2808, 0.2406, 0.4271], ["Si", 0.9788, 0.4602, 0.4251], ["Si", 0.2656, 0.7759, 0.4184], ["Si", 0.4734, 0.9743, 0.4142], ["Si", 0.7779, 0.2509, 0.4208], ["Si", 0.4734, 0.4644, 0.4356], ["Si", 0.7808, 0.7709, 0.4192], ["Si", 0.1307, 0.3591, 0.3855], ["Si", 0.3746, 0.1217, 0.3753], ["Si", 0.1282, 0.8725, 0.374], ["Si", 0.3755, 0.6132, 0.3869], ["Si", 0.6226, 0.3703, 0.3872], ["Si", 0.8797, 0.123, 0.3748], ["Si", 0.6273, 0.8669, 0.3787], ["Si", 0.8797, 0.6132, 0.3823], ["Si", 0.0064, 0.2516, 0.3371], ["Si", 0.248, 0.0016, 0.3344], ["Si", 0.9974, 0.7421, 0.3373], ["Si", 0.248, 0.4955, 0.3415], ["Si", 0.5042, 0.2529, 0.3385], ["Si", 0.7464, 0.9983, 0.3365], ["Si", 0.4968, 0.7397, 0.3395], ["Si", 0.7446, 0.4967, 0.3406], ["Si", 0.125, 0.125, 0.2954], ["Si", 0.375, 0.375, 0.2954], ["Si", 0.125, 0.625, 0.2954], ["Si", 0.375, 0.875, 0.2954], ["Si", 0.625, 0.125, 0.2954], ["Si", 0.875, 0.375, 0.2954], ["Si", 0.625, 0.625, 0.2954], ["Si", 0.875, 0.875, 0.2954], ["Si", 0.0, 0.0, 0.2532], ["Si", 0.25, 0.25, 0.2532], ["Si", 0.0, 0.5, 0.2532], ["Si", 0.25, 0.75, 0.2532], ["Si", 0.5, 0.0, 0.2532], ["Si", 0.75, 0.25, 0.2532], ["Si", 0.5, 0.5, 0.2532], ["Si", 0.75, 0.75, 0.2532], ["Si", 0.125, 0.375, 0.211], ["Si", 0.375, 0.125, 0.211], ["Si", 0.125, 0.875, 0.211], ["Si", 0.375, 0.625, 0.211], ["Si", 0.625, 0.375, 0.211], ["Si", 0.875, 0.125, 0.211], ["Si", 0.625, 0.875, 0.211], ["Si", 0.875, 0.625, 0.211], ["Si", 0.0, 0.25, 0.1688], ["Si", 0.25, 0.0, 0.1688], ["Si", 0.0, 0.75, 0.1688], ["Si", 0.25, 0.5, 0.1688], ["Si", 0.5, 0.25, 0.1688], ["Si", 0.75, 0.0, 0.1688], ["Si", 0.5, 0.75, 0.1688], ["Si", 0.75, 0.5, 0.1688], ["Si", 0.125, 0.125, 0.1266], ["Si", 0.375, 0.375, 0.1266], ["Si", 0.125, 0.625, 0.1266], ["Si", 0.375, 0.875, 0.1266], ["Si", 0.625, 0.125, 0.1266], ["Si", 0.875, 0.375, 0.1266], ["Si", 0.625, 0.625, 0.1266], ["Si", 0.875, 0.875, 0.1266], ["Si", 0.9983, 0.0022, 0.0865], ["Si", 0.2609, 0.2508, 0.0831], ["Si", 0.0026, 0.4927, 0.0842], ["Si", 0.2534, 0.7455, 0.0873], ["Si", 0.5087, 0.9987, 0.084], ["Si", 0.7584, 0.2474, 0.0811], ["Si", 0.4983, 0.5009, 0.0815], ["Si", 0.7473, 0.7476, 0.0862], ["Si", 0.1352, 0.3752, 0.0404], ["Si", 0.4003, 0.1336, 0.0405], ["Si", 0.1304, 0.8765, 0.05], ["Si", 0.3634, 0.6282, 0.0399], ["Si", 0.639, 0.3848, 0.0402], ["Si", 0.8897, 0.1163, 0.0374], ["Si", 0.6266, 0.8657, 0.0414], ["Si", 0.8744, 0.6252, 0.046], ["Si", 0.0659, 0.203, 0.0013], ["Si", 0.2626, 0.9968, 0.0115], ["Si", 0.0048, 0.7522, 0.0099], ["Si", 0.2052, 0.544, 0.996], ["Si", 0.5255, 0.2667, 0.9941], ["Si", 0.7933, 0.9478, 0.0022], ["Si", 0.4562, 0.7829, 0.0004], ["Si", 0.7591, 0.5175, 0.9965], ["O", 0.3482, 0.2754, 0.7766], ["Si", 0.3588, 0.6632, 0.5913], ["Si", 0.2649, 0.7178, 0.8558], ["Si", 0.5249, 0.5909, 0.526], ["O", 0.4483, 0.4229, 0.9], ["O", 0.2463, 0.7903, 0.7307], ["O", 0.71, 0.9907, 0.9631], ["Si", 0.176, 0.9031, 0.7542], ["Si", 0.0654, 0.2553, 0.5585], ["O", 0.3006, 0.8088, 0.8943], ["O", 0.3414, 0.1906, 0.6465], ["O", 0.9287, 0.1789, 0.7209], ["O", 0.582, 0.1838, 0.5158], ["O", 0.1498, 0.6399, 0.5254], ["Si", 0.6157, 0.6822, 0.9273], ["Si", 0.7415, 0.7478, 0.6937], ["Si", 0.5661, 0.1914, 0.5652], ["O", 0.8267, 0.2099, 0.9375], ["O", 0.6743, 0.0707, 0.8916], ["Si", 0.2378, 0.8547, 0.6304], ["O", 0.7255, 0.6016, 0.6976], ["O", 0.2479, 0.1467, 0.4658], ["Si", 0.8299, 0.3888, 0.8632], ["O", 0.955, 0.7416, 0.5967], ["O", 0.1785, 0.2471, 0.5903], ["O", 0.2537, 0.4965, 0.9502], ["O", 0.8834, 0.8771, 0.4268], ["O", 0.5319, 0.8448, 0.78], ["Si", 0.5325, 0.5356, 0.7716], ["Si", 0.2749, 0.6476, 0.7424], ["O", 0.0419, 0.2742, 0.9574], ["Si", 0.0656, 0.6955, 0.7992], ["O", 0.4968, 0.9815, 0.6385], ["Si", 0.3886, 0.071, 0.6201], ["O", 0.7081, 0.3133, 0.8792], ["Si", 0.6592, 0.4699, 0.6932], ["Si", 0.2719, 0.1864, 0.8864], ["O", 0.3518, 0.8157, 0.6615], ["O", 0.1182, 0.1605, 0.8009], ["O", 0.1785, 0.7454, 0.458], ["O", 0.3798, 0.2027, 0.8508], ["O", 0.8065, 0.1814, 0.6526], ["O", 0.7889, 0.5186, 0.8435], ["O", 0.6205, 0.8008, 0.6693], ["Si", 0.4624, 0.5286, 0.865], ["O", 0.0693, 0.8367, 0.7819], ["O", 0.4895, 0.953, 0.9241], ["Si", 0.63, 0.4337, 0.598], ["O", 0.8734, 0.3573, 0.4377], ["O", 0.6746, 0.9525, 0.501], ["O", 0.326, 0.586, 0.8647], ["O", 0.7671, 0.3749, 0.6003], ["O", 0.35, 0.8887, 0.9894], ["Si", 0.0487, 0.5281, 0.5179], ["O", 0.9938, 0.8086, 0.5172], ["Si", 0.3573, 0.3942, 0.9384], ["O", 0.7423, 0.8179, 0.7382], ["O", 0.7043, 0.593, 0.9556], ["Si", 0.2006, 0.5297, 0.6579], ["O", 0.4149, 0.6192, 0.7584], ["O", 0.1632, 0.0921, 0.9887], ["Si", 0.0703, 0.1423, 0.7096], ["O", 0.0415, 0.032, 0.4569], ["O", 0.6983, 0.1477, 0.5838], ["O", 0.4985, 0.4818, 0.8185], ["Si", 0.6949, 0.2043, 0.9139], ["O", 0.104, 0.8382, 0.6509], ["O", 0.1356, 0.2391, 0.8752], ["O", 0.5669, 0.6197, 0.8847], ["O", 0.517, 0.5145, 0.4817], ["O", 0.3028, 0.5621, 0.6227], ["O", 0.5358, 0.3275, 0.5825], ["Si", 0.633, 0.1189, 0.7742], ["O", 0.6894, 0.1569, 0.7294], ["O", 0.4321, 0.3796, 0.9815], ["O", 0.9276, 0.639, 0.7945], ["O", 0.3048, 0.2597, 0.9283], ["O", 0.9206, 0.5834, 0.5363], ["O", 0.3743, 0.3512, 0.4431], ["Si", 0.6849, 0.8048, 0.5069], ["O", 0.0687, 0.6022, 0.6523], ["O", 0.2593, 0.5624, 0.702], ["O", 0.6807, 0.8107, 0.9124], ["O", 0.5896, 0.2248, 0.9497], ["Si", 0.1997, 0.2677, 0.7753], ["O", 0.4865, 0.7343, 0.6058], ["O", 0.6705, 0.5922, 0.7788], ["O", 0.7111, 0.0028, 0.7914], ["Si", 0.375, 0.9379, 0.8919], ["O", 0.0982, 0.1564, 0.6605], ["O", 0.5008, 0.7162, 0.9575], ["O", 0.2525, 0.769, 0.5887], ["Si", 0.406, 0.8984, 0.8014], ["O", 0.9031, 0.8485, 0.9873], ["Si", 0.9121, 0.3307, 0.9441], ["Si", 0.4465, 0.2038, 0.8055], ["Si", 0.6813, 0.8573, 0.7825], ["Si", 0.1479, 0.0595, 0.4906], ["O", 0.557, 0.4505, 0.7301], ["Si", 0.1364, 0.7822, 0.5047], ["Si", 0.2016, 0.2456, 0.6396], ["O", 0.4848, 0.0765, 0.7786], ["O", 0.1805, 0.3838, 0.6558], ["Si", 0.6329, 0.0855, 0.483], ["O", 0.263, 0.9924, 0.6144], ["O", 0.7417, 0.1569, 0.4586], ["O", 0.3324, 0.7714, 0.8151], ["O", 0.2888, 0.9685, 0.7792], ["O", 0.8588, 0.415, 0.981], ["O", 0.7735, 0.7791, 0.5459], ["O", 0.3738, 0.8736, 0.432], ["Si", 0.0659, 0.2699, 0.8321], ["O", 0.4394, 0.9552, 0.8469], ["O", 0.1949, 0.9249, 0.5089], ["Si", 0.9983, 0.7332, 0.6443], ["O", 0.0713, 0.3935, 0.5381], ["O", 0.9201, 0.2998, 0.8353], ["O", 0.1389, 0.3761, 0.8048], ["O", 0.1182, 0.7015, 0.8472], ["O", 0.5986, 0.4699, 0.6462], ["O", 0.1592, 0.2499, 0.7283], ["O", 0.7655, 0.3664, 0.7], ["O", 0.0369, 0.5112, 0.468], ["Si", 0.8061, 0.2307, 0.6051], ["Si", 0.7841, 0.6299, 0.8093], ["O", 0.3912, 0.5953, 0.548], ["O", 0.2721, 0.0432, 0.899], ["O", 0.4468, 0.1104, 0.5761], ["O", 0.1102, 0.0062, 0.7252], ["O", 0.5572, 0.7336, 0.5155], ["O", 0.0873, 0.1472, 0.5251], ["O", 0.8772, 0.7648, 0.6723], ["O", 0.7361, 0.7351, 0.4657], ["O", 0.9162, 0.4163, 0.9035], ["Si", 0.4947, 0.832, 0.6448], ["Si", 0.7977, 0.2207, 0.7011], ["O", 0.7437, 0.7729, 0.8191], ["Si", 0.911, 0.7274, 0.5497], ["O", 0.5953, 0.2411, 0.8031], ["O", 0.937, 0.2228, 0.5817], ["O", 0.1638, 0.6113, 0.7739], ["Si", 0.6386, 0.9525, 0.9209], ["O", 0.5196, 0.0587, 0.4525], ["O", 0.0983, 0.6505, 0.9863], ["O", 0.6209, 0.5359, 0.5608]]}, "structure_after_r2scan_melt": {"lattice_angstrom": [[10.88, 0.0, 0.0], [0.0, 10.88, 0.0], [0.0, 0.0, 32.228]], "sites_fractional": [["Si", 0.9726, 0.9975, 0.4206], ["Si", 0.2815, 0.2539, 0.4186], ["Si", 0.9918, 0.4579, 0.4211], ["Si", 0.2789, 0.7845, 0.4203], ["Si", 0.492, 0.9863, 0.4189], ["Si", 0.7699, 0.2702, 0.4186], ["Si", 0.4467, 0.4933, 0.4291], ["Si", 0.7966, 0.7648, 0.4233], ["Si", 0.131, 0.3599, 0.3773], ["Si", 0.3935, 0.1272, 0.3757], ["Si", 0.1267, 0.8866, 0.3818], ["Si", 0.3697, 0.6299, 0.3789], ["Si", 0.62, 0.3971, 0.3882], ["Si", 0.8666, 0.1267, 0.3758], ["Si", 0.6379, 0.8678, 0.3846], ["Si", 0.895, 0.6237, 0.3806], ["Si", 0.0, 0.2445, 0.336], ["Si", 0.2521, 0.0062, 0.3373], ["Si", 0.0073, 0.7558, 0.3384], ["Si", 0.2445, 0.4994, 0.3369], ["Si", 0.5121, 0.2631, 0.338], ["Si", 0.7441, 0.9936, 0.3369], ["Si", 0.5062, 0.7525, 0.3383], ["Si", 0.7496, 0.5075, 0.3407], ["Si", 0.125, 0.125, 0.2954], ["Si", 0.375, 0.375, 0.2954], ["Si", 0.125, 0.625, 0.2954], ["Si", 0.375, 0.875, 0.2954], ["Si", 0.625, 0.125, 0.2954], ["Si", 0.875, 0.375, 0.2954], ["Si", 0.625, 0.625, 0.2954], ["Si", 0.875, 0.875, 0.2954], ["Si", 0.0, 0.0, 0.2532], ["Si", 0.25, 0.25, 0.2532], ["Si", 0.0, 0.5, 0.2532], ["Si", 0.25, 0.75, 0.2532], ["Si", 0.5, 0.0, 0.2532], ["Si", 0.75, 0.25, 0.2532], ["Si", 0.5, 0.5, 0.2532], ["Si", 0.75, 0.75, 0.2532], ["Si", 0.125, 0.375, 0.211], ["Si", 0.375, 0.125, 0.211], ["Si", 0.125, 0.875, 0.211], ["Si", 0.375, 0.625, 0.211], ["Si", 0.625, 0.375, 0.211], ["Si", 0.875, 0.125, 0.211], ["Si", 0.625, 0.875, 0.211], ["Si", 0.875, 0.625, 0.211], ["Si", 0.0, 0.25, 0.1688], ["Si", 0.25, 0.0, 0.1688], ["Si", 0.0, 0.75, 0.1688], ["Si", 0.25, 0.5, 0.1688], ["Si", 0.5, 0.25, 0.1688], ["Si", 0.75, 0.0, 0.1688], ["Si", 0.5, 0.75, 0.1688], ["Si", 0.75, 0.5, 0.1688], ["Si", 0.125, 0.125, 0.1266], ["Si", 0.375, 0.375, 0.1266], ["Si", 0.125, 0.625, 0.1266], ["Si", 0.375, 0.875, 0.1266], ["Si", 0.625, 0.125, 0.1266], ["Si", 0.875, 0.375, 0.1266], ["Si", 0.625, 0.625, 0.1266], ["Si", 0.875, 0.875, 0.1266], ["Si", 0.9968, 0.0018, 0.0861], ["Si", 0.2509, 0.2516, 0.0832], ["Si", 0.004, 0.4856, 0.085], ["Si", 0.2534, 0.7471, 0.087], ["Si", 0.5058, 0.0025, 0.0814], ["Si", 0.7487, 0.2528, 0.082], ["Si", 0.4926, 0.5049, 0.0818], ["Si", 0.7458, 0.7485, 0.0865], ["Si", 0.1245, 0.3697, 0.036], ["Si", 0.38, 0.1335, 0.0395], ["Si", 0.1271, 0.8743, 0.0494], ["Si", 0.3545, 0.6234, 0.0383], ["Si", 0.6193, 0.3843, 0.0367], ["Si", 0.8872, 0.1296, 0.0401], ["Si", 0.6113, 0.8538, 0.0392], ["Si", 0.8734, 0.6193, 0.0505], ["Si", 0.0419, 0.198, 0.9959], ["Si", 0.2493, 0.9947, 0.0063], ["Si", 0.002, 0.742, 0.0137], ["Si", 0.1951, 0.54, 0.997], ["Si", 0.4872, 0.27, 0.9935], ["Si", 0.7768, 0.912, 0.9956], ["Si", 0.4478, 0.7694, 0.9951], ["Si", 0.7552, 0.519, 0.0013], ["O", 0.5075, 0.2256, 0.7931], ["Si", 0.4815, 0.7041, 0.5767], ["Si", 0.2474, 0.8034, 0.8301], ["Si", 0.8259, 0.6569, 0.5114], ["O", 0.3693, 0.4927, 0.8842], ["O", 0.3393, 0.8554, 0.7218], ["O", 0.6642, 0.0544, 0.898], ["Si", 0.0193, 0.0094, 0.7105], ["Si", 0.0669, 0.2937, 0.5629], ["O", 0.2942, 0.8391, 0.8769], ["O", 0.3385, 0.201, 0.6537], ["O", 0.9517, 0.3603, 0.7248], ["O", 0.5933, 0.2087, 0.522], ["O", 0.2177, 0.5635, 0.5183], ["Si", 0.6212, 0.6497, 0.9282], ["Si", 0.7946, 0.8596, 0.6874], ["Si", 0.5804, 0.2543, 0.5694], ["O", 0.801, 0.0544, 0.0061], ["O", 0.7217, 0.906, 0.9501], ["Si", 0.1708, 0.9658, 0.632], ["O", 0.8586, 0.7314, 0.6762], ["O", 0.2424, 0.166, 0.4572], ["Si", 0.6518, 0.2351, 0.8037], ["O", 0.0897, 0.0135, 0.5937], ["O", 0.1575, 0.2899, 0.604], ["O", 0.2282, 0.4926, 0.9499], ["O", 0.8836, 0.8844, 0.4367], ["O", 0.5363, 0.9444, 0.7692], ["Si", 0.5314, 0.5819, 0.7715], ["Si", 0.2959, 0.711, 0.727], ["O", 0.9655, 0.2352, 0.9501], ["Si", 0.0488, 0.7804, 0.7723], ["O", 0.5344, 0.0421, 0.637], ["Si", 0.4085, 0.1076, 0.6228], ["O", 0.4892, 0.2278, 0.8831], ["Si", 0.8606, 0.6273, 0.6395], ["Si", 0.338, 0.2051, 0.8714], ["O", 0.5275, 0.8385, 0.5921], ["O", 0.0237, 0.1372, 0.7365], ["O", 0.2527, 0.7302, 0.4658], ["O", 0.2366, 0.4511, 0.8144], ["O", 0.8013, 0.4137, 0.5937], ["O", 0.7213, 0.2904, 0.764], ["O", 0.674, 0.874, 0.6599], ["Si", 0.3467, 0.5313, 0.8356], ["O", 0.0433, 0.903, 0.7452], ["O", 0.4821, 0.9213, 0.9234], ["Si", 0.6921, 0.5137, 0.5755], ["O", 0.8772, 0.3684, 0.4345], ["O", 0.7185, 0.9992, 0.5087], ["O", 0.2984, 0.6666, 0.8292], ["O", 0.7002, 0.1994, 0.5943], ["O", 0.3424, 0.882, 0.9875], ["Si", 0.0751, 0.5302, 0.5109], ["O", 0.1176, 0.7964, 0.5595], ["Si", 0.3268, 0.4131, 0.9252], ["O", 0.746, 0.8487, 0.7349], ["O", 0.7193, 0.6209, 0.9651], ["Si", 0.2981, 0.58, 0.639], ["O", 0.4125, 0.655, 0.7526], ["O", 0.1486, 0.095, 0.9829], ["Si", 0.0736, 0.2766, 0.7319], ["O", 0.1658, 0.9917, 0.5138], ["O", 0.5823, 0.401, 0.5743], ["O", 0.4808, 0.5209, 0.8143], ["Si", 0.5951, 0.1752, 0.9151], ["O", 0.1459, 0.8188, 0.6386], ["O", 0.2761, 0.2241, 0.8262], ["O", 0.6351, 0.5232, 0.8978], ["O", 0.4325, 0.5696, 0.4731], ["O", 0.4155, 0.6433, 0.6176], ["O", 0.0447, 0.4339, 0.5479], ["Si", 0.6412, 0.3526, 0.726], ["O", 0.7321, 0.394, 0.6906], ["O", 0.4296, 0.3701, 0.9593], ["O", 0.908, 0.7257, 0.7781], ["O", 0.2657, 0.2895, 0.9056], ["O", 0.958, 0.6822, 0.6055], ["O", 0.3661, 0.3687, 0.4353], ["Si", 0.7931, 0.9239, 0.5436], ["O", 0.1824, 0.6011, 0.6086], ["O", 0.2802, 0.6364, 0.6853], ["O", 0.6465, 0.7652, 0.8969], ["O", 0.5496, 0.1646, 0.9619], ["Si", 0.2268, 0.3207, 0.7888], ["O", 0.7327, 0.9549, 0.5881], ["O", 0.6595, 0.6575, 0.7786], ["O", 0.6875, 0.0942, 0.8148], ["Si", 0.4003, 0.9398, 0.8819], ["O", 0.1497, 0.2945, 0.6889], ["O", 0.495, 0.6846, 0.9536], ["O", 0.3847, 0.724, 0.5373], ["Si", 0.3897, 0.9445, 0.7582], ["O", 0.9052, 0.8365, 0.9902], ["Si", 0.8621, 0.3311, 0.9374], ["Si", 0.4353, 0.2172, 0.7488], ["Si", 0.6163, 0.9627, 0.8112], ["Si", 0.1372, 0.1172, 0.4885], ["O", 0.5655, 0.469, 0.7418], ["Si", 0.3264, 0.6465, 0.499], ["Si", 0.2339, 0.3069, 0.6469], ["O", 0.3665, 0.0866, 0.7454], ["O", 0.3083, 0.4344, 0.6464], ["Si", 0.6451, 0.1125, 0.4886], ["O", 0.3115, 0.9951, 0.6188], ["O", 0.7332, 0.1913, 0.4587], ["O", 0.316, 0.9037, 0.8], ["O", 0.3323, 0.322, 0.7532], ["O", 0.8375, 0.4116, 0.9776], ["O", 0.9355, 0.961, 0.5378], ["O", 0.3843, 0.8873, 0.4294], ["Si", 0.7168, 0.4071, 0.8824], ["O", 0.5185, 0.9348, 0.8489], ["O", 0.1208, 0.2201, 0.5236], ["Si", 0.0994, 0.7226, 0.6032], ["O", 0.9749, 0.6405, 0.5093], ["O", 0.6809, 0.3375, 0.8411], ["O", 0.8644, 0.414, 0.8948], ["O", 0.103, 0.81, 0.8192], ["O", 0.7317, 0.6075, 0.6175], ["O", 0.8839, 0.2653, 0.6504], ["O", 0.9252, 0.5113, 0.6632], ["O", 0.0695, 0.4763, 0.4637], ["Si", 0.826, 0.2747, 0.6025], ["Si", 0.7627, 0.7674, 0.7761], ["O", 0.5863, 0.617, 0.5608], ["O", 0.3234, 0.0646, 0.8823], ["O", 0.4497, 0.1942, 0.5848], ["O", 0.1255, 0.0253, 0.6758], ["O", 0.7887, 0.7784, 0.5372], ["O", 0.0163, 0.0839, 0.4598], ["O", 0.8898, 0.9748, 0.6886], ["O", 0.7717, 0.6844, 0.4646], ["O", 0.7069, 0.2854, 0.9186], ["Si", 0.6157, 0.9286, 0.618], ["Si", 0.8783, 0.3818, 0.6812], ["O", 0.7254, 0.8616, 0.8141], ["Si", 0.0763, 0.9366, 0.5501], ["O", 0.5365, 0.2508, 0.7139], ["O", 0.9379, 0.2283, 0.5733], ["O", 0.1631, 0.7001, 0.7516], ["Si", 0.6292, 0.91, 0.9127], ["O", 0.5369, 0.0552, 0.4604], ["O", 0.0883, 0.6429, 0.9875], ["O", 0.7708, 0.5352, 0.5311]]}, "structure_after_r2scan": {"lattice_angstrom": [[10.88, 0.0, 0.0], [0.0, 10.88, 0.0], [0.0, 0.0, 32.228]], "sites_fractional": [["Si", 0.9743, 0.9973, 0.4206], ["Si", 0.2795, 0.252, 0.4184], ["Si", 0.9906, 0.4597, 0.4204], ["Si", 0.2806, 0.7855, 0.4207], ["Si", 0.4913, 0.9873, 0.4186], ["Si", 0.7712, 0.2697, 0.4186], ["Si", 0.4459, 0.4907, 0.4284], ["Si", 0.7968, 0.7664, 0.4235], ["Si", 0.1299, 0.3589, 0.3784], ["Si", 0.3893, 0.1246, 0.3749], ["Si", 0.126, 0.8864, 0.3828], ["Si", 0.3676, 0.6292, 0.3789], ["Si", 0.6171, 0.3905, 0.3875], ["Si", 0.8685, 0.1271, 0.3754], ["Si", 0.6362, 0.8657, 0.3835], ["Si", 0.8935, 0.6222, 0.3811], ["Si", 0.0003, 0.2464, 0.3354], ["Si", 0.251, 0.0028, 0.3372], ["Si", 0.0083, 0.7539, 0.3384], ["Si", 0.2463, 0.4982, 0.3374], ["Si", 0.51, 0.2609, 0.3379], ["Si", 0.7452, 0.9952, 0.337], ["Si", 0.5042, 0.7488, 0.3386], ["Si", 0.7501, 0.5042, 0.3406], ["Si", 0.125, 0.125, 0.2954], ["Si", 0.375, 0.375, 0.2954], ["Si", 0.125, 0.625, 0.2954], ["Si", 0.375, 0.875, 0.2954], ["Si", 0.625, 0.125, 0.2954], ["Si", 0.875, 0.375, 0.2954], ["Si", 0.625, 0.625, 0.2954], ["Si", 0.875, 0.875, 0.2954], ["Si", 0.0, 0.0, 0.2532], ["Si", 0.25, 0.25, 0.2532], ["Si", 0.0, 0.5, 0.2532], ["Si", 0.25, 0.75, 0.2532], ["Si", 0.5, 0.0, 0.2532], ["Si", 0.75, 0.25, 0.2532], ["Si", 0.5, 0.5, 0.2532], ["Si", 0.75, 0.75, 0.2532], ["Si", 0.125, 0.375, 0.211], ["Si", 0.375, 0.125, 0.211], ["Si", 0.125, 0.875, 0.211], ["Si", 0.375, 0.625, 0.211], ["Si", 0.625, 0.375, 0.211], ["Si", 0.875, 0.125, 0.211], ["Si", 0.625, 0.875, 0.211], ["Si", 0.875, 0.625, 0.211], ["Si", 0.0, 0.25, 0.1688], ["Si", 0.25, 0.0, 0.1688], ["Si", 0.0, 0.75, 0.1688], ["Si", 0.25, 0.5, 0.1688], ["Si", 0.5, 0.25, 0.1688], ["Si", 0.75, 0.0, 0.1688], ["Si", 0.5, 0.75, 0.1688], ["Si", 0.75, 0.5, 0.1688], ["Si", 0.125, 0.125, 0.1266], ["Si", 0.375, 0.375, 0.1266], ["Si", 0.125, 0.625, 0.1266], ["Si", 0.375, 0.875, 0.1266], ["Si", 0.625, 0.125, 0.1266], ["Si", 0.875, 0.375, 0.1266], ["Si", 0.625, 0.625, 0.1266], ["Si", 0.875, 0.875, 0.1266], ["Si", 0.9943, 0.005, 0.0863], ["Si", 0.249, 0.2548, 0.0826], ["Si", 0.0039, 0.4886, 0.0848], ["Si", 0.2505, 0.7496, 0.0867], ["Si", 0.5034, 0.003, 0.0821], ["Si", 0.75, 0.2556, 0.0812], ["Si", 0.4922, 0.5049, 0.0817], ["Si", 0.7419, 0.7495, 0.0865], ["Si", 0.123, 0.3716, 0.0353], ["Si", 0.3783, 0.1361, 0.0401], ["Si", 0.1254, 0.8795, 0.0495], ["Si", 0.3556, 0.6278, 0.0389], ["Si", 0.6201, 0.3854, 0.038], ["Si", 0.8876, 0.1334, 0.0398], ["Si", 0.6136, 0.8583, 0.0403], ["Si", 0.8733, 0.6209, 0.0504], ["Si", 0.044, 0.2016, 0.9941], ["Si", 0.2497, 0.9958, 0.0068], ["Si", 0.0006, 0.7472, 0.0134], ["Si", 0.1945, 0.5438, 0.9976], ["Si", 0.4874, 0.272, 0.9935], ["Si", 0.776, 0.9164, 0.9973], ["Si", 0.4474, 0.773, 0.9957], ["Si", 0.7567, 0.518, 0.0019], ["O", 0.5086, 0.2271, 0.7937], ["Si", 0.4824, 0.7048, 0.5758], ["Si", 0.2484, 0.8075, 0.8302], ["Si", 0.8256, 0.6583, 0.5114], ["O", 0.3731, 0.4973, 0.885], ["O", 0.3417, 0.8564, 0.7211], ["O", 0.6669, 0.0535, 0.8994], ["Si", 0.0242, 0.0102, 0.7096], ["Si", 0.0686, 0.2929, 0.5634], ["O", 0.2904, 0.8482, 0.8765], ["O", 0.3421, 0.2015, 0.6543], ["O", 0.9548, 0.3642, 0.7252], ["O", 0.5953, 0.2083, 0.522], ["O", 0.218, 0.5599, 0.5183], ["Si", 0.6212, 0.6516, 0.9283], ["Si", 0.7994, 0.8582, 0.688], ["Si", 0.5849, 0.2559, 0.5696], ["O", 0.8053, 0.0611, 0.0038], ["O", 0.7065, 0.9013, 0.9544], ["Si", 0.1747, 0.9664, 0.632], ["O", 0.8616, 0.7286, 0.677], ["O", 0.2422, 0.1648, 0.4576], ["Si", 0.6534, 0.2369, 0.8043], ["O", 0.0918, 0.0133, 0.5935], ["O", 0.1593, 0.2901, 0.6042], ["O", 0.2287, 0.5002, 0.9502], ["O", 0.8845, 0.8845, 0.4365], ["O", 0.5354, 0.9421, 0.7695], ["Si", 0.5364, 0.584, 0.771], ["Si", 0.3015, 0.7116, 0.7266], ["O", 0.9693, 0.2364, 0.9481], ["Si", 0.0543, 0.7822, 0.7721], ["O", 0.5388, 0.0403, 0.6367], ["Si", 0.4134, 0.1084, 0.623], ["O", 0.4946, 0.2297, 0.8828], ["Si", 0.8633, 0.6285, 0.6391], ["Si", 0.3424, 0.2117, 0.8714], ["O", 0.5282, 0.8386, 0.5924], ["O", 0.0274, 0.139, 0.735], ["O", 0.2509, 0.728, 0.466], ["O", 0.2463, 0.4555, 0.8131], ["O", 0.8053, 0.4168, 0.5938], ["O", 0.7223, 0.2925, 0.7644], ["O", 0.68, 0.8741, 0.66], ["Si", 0.3523, 0.5359, 0.8362], ["O", 0.0469, 0.9059, 0.745], ["O", 0.4805, 0.927, 0.9234], ["Si", 0.6942, 0.5156, 0.5755], ["O", 0.875, 0.3703, 0.4322], ["O", 0.7153, 0.9961, 0.5082], ["O", 0.3043, 0.6724, 0.8296], ["O", 0.7025, 0.2029, 0.5961], ["O", 0.3406, 0.883, 0.9868], ["Si", 0.0741, 0.5288, 0.5103], ["O", 0.1171, 0.7972, 0.5591], ["Si", 0.3278, 0.4195, 0.9255], ["O", 0.7526, 0.8493, 0.7355], ["O", 0.7151, 0.6171, 0.9658], ["Si", 0.3007, 0.5803, 0.6382], ["O", 0.4202, 0.659, 0.7524], ["O", 0.1476, 0.0934, 0.9825], ["Si", 0.0771, 0.2798, 0.731], ["O", 0.1654, 0.9894, 0.5132], ["O", 0.5859, 0.4023, 0.5733], ["O", 0.4884, 0.5291, 0.8155], ["Si", 0.5977, 0.1762, 0.915], ["O", 0.1484, 0.8208, 0.6382], ["O", 0.2808, 0.2308, 0.826], ["O", 0.6355, 0.5253, 0.898], ["O", 0.4319, 0.5648, 0.4729], ["O", 0.4143, 0.6426, 0.6155], ["O", 0.0431, 0.4306, 0.5464], ["Si", 0.6432, 0.3535, 0.7263], ["O", 0.7345, 0.3991, 0.6915], ["O", 0.4294, 0.3759, 0.9605], ["O", 0.9143, 0.7257, 0.7788], ["O", 0.2709, 0.2948, 0.9055], ["O", 0.958, 0.6878, 0.6058], ["O", 0.3635, 0.3664, 0.4352], ["Si", 0.7932, 0.9243, 0.5433], ["O", 0.1796, 0.6026, 0.61], ["O", 0.2873, 0.6403, 0.6841], ["O", 0.6486, 0.7677, 0.8971], ["O", 0.5502, 0.1685, 0.962], ["Si", 0.2316, 0.3254, 0.7882], ["O", 0.7358, 0.9589, 0.5881], ["O", 0.6666, 0.657, 0.7774], ["O", 0.6872, 0.0951, 0.815], ["Si", 0.4002, 0.945, 0.8815], ["O", 0.1533, 0.3036, 0.6884], ["O", 0.4951, 0.6912, 0.9536], ["O", 0.3886, 0.722, 0.5362], ["Si", 0.3896, 0.9463, 0.7575], ["O", 0.9032, 0.8388, 0.9892], ["Si", 0.8642, 0.334, 0.9374], ["Si", 0.4384, 0.2181, 0.7484], ["Si", 0.6176, 0.9619, 0.8108], ["Si", 0.1364, 0.1164, 0.4887], ["O", 0.5646, 0.4703, 0.7412], ["Si", 0.3269, 0.6434, 0.4992], ["Si", 0.2388, 0.3072, 0.6468], ["O", 0.3679, 0.0877, 0.7439], ["O", 0.3137, 0.4347, 0.6448], ["Si", 0.6458, 0.1127, 0.4885], ["O", 0.3137, 0.9978, 0.6181], ["O", 0.7386, 0.1883, 0.459], ["O", 0.3134, 0.9054, 0.7988], ["O", 0.336, 0.3239, 0.7518], ["O", 0.843, 0.4143, 0.9777], ["O", 0.936, 0.9606, 0.5374], ["O", 0.3852, 0.8886, 0.4312], ["Si", 0.7154, 0.4087, 0.883], ["O", 0.5178, 0.9413, 0.8488], ["O", 0.1224, 0.22, 0.5237], ["Si", 0.1001, 0.7249, 0.6028], ["O", 0.9756, 0.6415, 0.5094], ["O", 0.6862, 0.3378, 0.841], ["O", 0.8629, 0.4179, 0.8951], ["O", 0.1034, 0.8082, 0.8196], ["O", 0.7322, 0.6088, 0.6175], ["O", 0.8871, 0.2673, 0.651], ["O", 0.9283, 0.5108, 0.6614], ["O", 0.0677, 0.4757, 0.4631], ["Si", 0.8304, 0.2769, 0.6035], ["Si", 0.7686, 0.7675, 0.7762], ["O", 0.5884, 0.6198, 0.5601], ["O", 0.3245, 0.0706, 0.8829], ["O", 0.4549, 0.194, 0.5844], ["O", 0.1334, 0.0255, 0.6759], ["O", 0.7879, 0.7784, 0.5377], ["O", 0.0186, 0.0854, 0.4589], ["O", 0.8968, 0.9728, 0.6864], ["O", 0.7688, 0.6861, 0.465], ["O", 0.71, 0.2878, 0.9193], ["Si", 0.6198, 0.9269, 0.618], ["Si", 0.8804, 0.3852, 0.6816], ["O", 0.726, 0.8604, 0.8139], ["Si", 0.077, 0.9385, 0.5501], ["O", 0.5414, 0.2489, 0.7137], ["O", 0.94, 0.226, 0.5742], ["O", 0.1681, 0.7024, 0.7512], ["Si", 0.6268, 0.911, 0.9138], ["O", 0.5347, 0.0596, 0.4601], ["O", 0.0896, 0.6501, 0.9875], ["O", 0.7724, 0.5353, 0.5309]]}, "definitions": "The barrier for holes is the channel's valence edge less the insulator's, and that for electrons is the insulator's conduction edge less the channel's. By our own rule, the glass's valence edge passes over one filled level for every 20 anions, which in oxides usually puts it 0.2 to 0.7 eV under the highest, and with nitrogen can put it further. Its conduction edge passes over up to as many empty levels that are spread over fewer than ten atoms.", "run_times": ["r²SCAN and HSE06 on the channel's crystal in our DFT code (8 atoms): 26 s on 16 vCPUs (Intel Xeon).", "melt, quench and vibrations of the glass with PET-MAD, 6 runs (117 atoms): 2,438 to 2,602 s each on 4 vCPUs (AMD EPYC).", "r²SCAN relaxation of the glass in our DFT code, 6 runs (117 atoms): 114 to 294 s each on 16 vCPUs (AMD EPYC, Intel Xeon).", "levels of the glass in our DFT code, once with HSE06 and twice with dielectric-dependent PBE0, 6 runs (117 atoms): 205 to 374 s each on 16 vCPUs (AMD EPYC, Intel Xeon).", "melt and quench of the insulator on the channel with PET-MAD, 4 runs (233 atoms): 824 to 1,273 s each on 16 vCPUs (AMD EPYC, Intel Xeon).", "r²SCAN dynamics of the stack in our DFT code, 156 runs (233 atoms): 328 to 2,318 s each on 16 vCPUs (AMD EPYC, Intel Xeon).", "r²SCAN relaxation of the stack in our DFT code, 8 runs (233 atoms): 82 to 123 s each on 16 vCPUs (AMD EPYC, Intel Xeon)."]}